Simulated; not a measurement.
{"series": "3.97 guests per nm² at the asymmetric 70° boundary (10 -6 -4 1)/(8 -6 -2 -9) of Ru (hcp)", "what_changes": "the guest", "about": "These values are gathered from the members' own records, and the series may have further members that aren't given here. A pair of members is compared in the methods that have both. The methods disagree on it if two put it in opposite orders, each by more than any stated margin, and it's otherwise too close to tell if one is within that margin. Signs are counted likewise. A percentage is null where the mean size is within the margin. Agreement between methods doesn't show that they're right.", "quantities": [{"quantity": "the added specific resistance at 300 K, in fΩ m²", "methods_and_checks": ["Plane-wave DFT, of one flat boundary in a small repeat, which r²SCAN relaxed from learned potentials' proposals. Clean, it has about 0.76 fΩ m² in r²SCAN. A resistance is from the Landauer transmission, and leaves out the perfect crystals' ballistic one. We found no usable measurement of what a known amount of an impurity adds to a boundary's resistance. On elemental metals' clean boundaries this method missed its lab check, as in earlier studies, since real polycrystals resisted up to several times as much. These energies haven't been compared with measurements."], "members": [{"member": "C", "note": "The host has changed its form, which the added resistance includes. With the guests taken out again, r²SCAN relaxes it to 0.45 eV a repeat above the clean form, where it has 0.735 fΩ m² against the clean form's 0.76.", "r²SCAN": 0.018, "PBEsol": 0.017, "LAK": 0.018}, {"member": "Cl", "note": "The host has changed its form, which the added resistance includes. With the guests taken out again, r²SCAN relaxes it to 4.93 eV a repeat above the clean form, where it has 0.786 fΩ m² against the clean form's 0.76.", "r²SCAN": 0.244, "PBEsol": 0.228, "LAK": 0.263}, {"member": "F", "note": "The host has changed its form, which the added resistance includes. With the guests taken out again, r²SCAN relaxes it to 0.48 eV a repeat above the clean form, where it has 0.732 fΩ m² against the clean form's 0.759. Fewer than two of the independent searches ended on a form that r²SCAN puts within 0.03 J/m² of this one, so a lower one may well exist.", "r²SCAN": 0.162, "PBEsol": 0.154, "LAK": 0.167}, {"member": "H", "r²SCAN": 0.001, "PBEsol": 0.0, "LAK": 0.003}, {"member": "N", "note": "The host has changed its form, which the added resistance includes. With the guests taken out again, r²SCAN relaxes it to 0.50 eV a repeat above the clean form, where it has 0.734 fΩ m² against the clean form's 0.76. Fewer than two of the independent searches ended on a form that r²SCAN puts within 0.03 J/m² of this one, so a lower one may well exist.", "r²SCAN": 0.084, "PBEsol": 0.078, "LAK": 0.089}, {"member": "O", "note": "The host has changed its form, which the added resistance includes. With the guests taken out again, r²SCAN relaxes it to 0.50 eV a repeat above the clean form, where it has 0.733 fΩ m² against the clean form's 0.76. Fewer than two of the independent searches ended on a form that r²SCAN puts within 0.03 J/m² of this one, so a lower one may well exist.", "r²SCAN": 0.123, "PBEsol": 0.115, "LAK": 0.132}, {"member": "S", "note": "The host has changed its form, which the added resistance includes. With the guests taken out again, r²SCAN relaxes it to 1.39 eV a repeat above the clean form, where it has 0.786 fΩ m² against the clean form's 0.76. Fewer than two of the independent searches ended on a form that r²SCAN puts within 0.03 J/m² of this one, so a lower one may well exist.", "r²SCAN": 0.09, "PBEsol": 0.089, "LAK": 0.091}], "agreement": {"margin": 0.01, "all methods": {"on_each_member's_sign": {"agree": 6, "disagree": 0, "too_close_to_tell": 1}, "on_each_pair's_order": {"agree": 20, "disagree": 0, "too_close_to_tell": 1}}, "PBEsol against r²SCAN": {"on_each_member's_sign": {"agree": 6, "disagree": 0, "too_close_to_tell": 1}, "on_each_pair's_order": {"agree": 20, "disagree": 0, "too_close_to_tell": 1}, "mean_difference": -0.00586, "mean_absolute_difference_as_percent_of_the_mean_size": 5.7, "mean_absolute_difference_in_changes_between_members_as_percent_of_their_mean_size": 6.2}, "LAK against r²SCAN": {"on_each_member's_sign": {"agree": 6, "disagree": 0, "too_close_to_tell": 1}, "on_each_pair's_order": {"agree": 20, "disagree": 0, "too_close_to_tell": 1}, "mean_difference": 0.00586, "mean_absolute_difference_as_percent_of_the_mean_size": 5.7, "mean_absolute_difference_in_changes_between_members_as_percent_of_their_mean_size": 7.2}}}, {"quantity": "the segregation energy from the bulk, in eV for each guest, which favours the boundary if negative", "methods_and_checks": ["Plane-wave DFT, of one flat boundary in a small repeat, which r²SCAN relaxed from learned potentials' proposals. Clean, it has about 0.76 fΩ m² in r²SCAN. A resistance is from the Landauer transmission, and leaves out the perfect crystals' ballistic one. We found no usable measurement of what a known amount of an impurity adds to a boundary's resistance. On elemental metals' clean boundaries this method missed its lab check, as in earlier studies, since real polycrystals resisted up to several times as much. These energies haven't been compared with measurements."], "members": [{"member": "C", "note": "The host has changed its form, which the added resistance includes. With the guests taken out again, r²SCAN relaxes it to 0.45 eV a repeat above the clean form, where it has 0.735 fΩ m² against the clean form's 0.76.", "r²SCAN": -1.55, "PBEsol": -1.6, "RPBE": -1.35}, {"member": "Cl", "note": "The host has changed its form, which the added resistance includes. With the guests taken out again, r²SCAN relaxes it to 4.93 eV a repeat above the clean form, where it has 0.786 fΩ m² against the clean form's 0.76.", "r²SCAN": -3.63, "PBEsol": -3.38, "RPBE": -3.36}, {"member": "F", "note": "The host has changed its form, which the added resistance includes. With the guests taken out again, r²SCAN relaxes it to 0.48 eV a repeat above the clean form, where it has 0.732 fΩ m² against the clean form's 0.759. Fewer than two of the independent searches ended on a form that r²SCAN puts within 0.03 J/m² of this one, so a lower one may well exist.", "r²SCAN": -3.39, "PBEsol": -3.46, "RPBE": -3.22}, {"member": "H", "r²SCAN": -0.38, "PBEsol": -0.36, "RPBE": -0.33}, {"member": "N", "note": "The host has changed its form, which the added resistance includes. With the guests taken out again, r²SCAN relaxes it to 0.50 eV a repeat above the clean form, where it has 0.734 fΩ m² against the clean form's 0.76. Fewer than two of the independent searches ended on a form that r²SCAN puts within 0.03 J/m² of this one, so a lower one may well exist.", "r²SCAN": -2.0, "PBEsol": -1.97, "RPBE": -1.85}, {"member": "O", "note": "The host has changed its form, which the added resistance includes. With the guests taken out again, r²SCAN relaxes it to 0.50 eV a repeat above the clean form, where it has 0.733 fΩ m² against the clean form's 0.76. Fewer than two of the independent searches ended on a form that r²SCAN puts within 0.03 J/m² of this one, so a lower one may well exist.", "r²SCAN": -2.78, "PBEsol": -2.84, "RPBE": -2.62}, {"member": "S", "note": "The host has changed its form, which the added resistance includes. With the guests taken out again, r²SCAN relaxes it to 1.39 eV a repeat above the clean form, where it has 0.786 fΩ m² against the clean form's 0.76. Fewer than two of the independent searches ended on a form that r²SCAN puts within 0.03 J/m² of this one, so a lower one may well exist.", "r²SCAN": -3.23, "PBEsol": -3.21, "RPBE": -2.97}], "agreement": {"margin": 0.1, "all methods": {"on_each_member's_sign": {"agree": 7, "disagree": 0}, "on_each_pair's_order": {"agree": 20, "disagree": 0, "too_close_to_tell": 1}}, "PBEsol against r²SCAN": {"on_each_member's_sign": {"agree": 7, "disagree": 0}, "on_each_pair's_order": {"agree": 20, "disagree": 0, "too_close_to_tell": 1}, "mean_difference": 0.02, "mean_absolute_difference_as_percent_of_the_mean_size": 2.9, "mean_absolute_difference_in_changes_between_members_as_percent_of_their_mean_size": 8.3}, "RPBE against r²SCAN": {"on_each_member's_sign": {"agree": 7, "disagree": 0}, "on_each_pair's_order": {"agree": 21, "disagree": 0}, "mean_difference": 0.18, "mean_absolute_difference_as_percent_of_the_mean_size": 7.4, "mean_absolute_difference_in_changes_between_members_as_percent_of_their_mean_size": 6.3}}}]}